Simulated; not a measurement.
{"material": "amorphous Ta₇₂W₂₈ oxide", "nominal_atomic_percent": {"O": 72.53, "Ta": 19.78, "W": 7.69}, "how_its_cells_were_made": "The learned potential PET-MAD-S 1.6 cooled 6 melts of about 101 atoms (starting temperature 4200 to 4500 K) at 91 to 98 K/ps, with its pressure corrected to DFT's, to 45% of their starting temperature, and then to 300 K in a few ps. VASP, in r²SCAN+rVV10 without spin, then relaxed each glass's atoms and volume at 0 K. Springs kept the hot anions from pairing. So fast a quench leaves more disorder than a real glass has, and the composition may really crystallise or unmix.", "cell": "Number 4 of 6. One cell's values scatter about the glass's.", "atoms_in_the_cell": {"O": 74, "Ta": 20, "W": 8}, "structure": {"method": "A learned potential's quench, last relaxed in r²SCAN+rVV10 by our DFT code.", "cubic_cell_side_angstrom": 11.534, "positions_angstrom": {"O": [[6.83, 10.69, 7.3], [8.81, 5.64, 1.38], [3.66, 0.65, 11.2], [8.28, 3.01, 5.93], [9.29, 0.26, 7.7], [0.28, 6.64, 3.58], [2.18, 9.98, 8.75], [0.05, 4.49, 2.21], [8.68, 2.64, 9.09], [0.61, 7.98, 10.16], [1.95, 2.56, 1.77], [6.35, 3.22, 4.23], [11.18, 6.79, 1.09], [5.49, 1.31, 5.8], [10.39, 9.78, 2.25], [7.83, 10.3, 1.37], [11.4, 11.43, 9.24], [4.38, 1.7, 2.74], [2.36, 6.43, 1.69], [11.52, 9.1, 4.43], [5.09, 3.25, 9.99], [6.59, 0.5, 3.34], [10.69, 0.82, 1.45], [3.1, 11.15, 4.33], [4.79, 4.15, 6.19], [0.49, 5.27, 9.07], [3.64, 1.36, 7.92], [2.74, 8.15, 3.87], [4.54, 6.19, 8.18], [9.46, 7.51, 3.3], [0.47, 11.46, 6.1], [5.1, 9.49, 3.83], [2.51, 4.59, 3.39], [8.73, 9.49, 9.22], [5.16, 10.55, 1.33], [9.59, 4.89, 3.94], [8.19, 2.26, 2.33], [3.73, 4.34, 0.67], [1.43, 0.06, 2.34], [8.14, 8.11, 6.98], [4.27, 10.42, 6.64], [11.16, 2.45, 9.76], [9.37, 5.47, 6.58], [9.71, 9.8, 5.86], [1.98, 9.16, 6.13], [5.21, 0.22, 9.4], [7.73, 6.42, 9.18], [11.25, 9.24, 7.88], [9.32, 11.45, 3.82], [10.46, 9.91, 11.3], [7.7, 9.32, 3.89], [4.47, 7.87, 5.97], [7.32, 4.2, 10.86], [6.59, 10.11, 10.67], [5.98, 4.36, 2.15], [1.25, 4.93, 11.51], [2.16, 2.28, 4.62], [8.27, 8.0, 11.47], [6.97, 4.43, 7.71], [6.36, 1.98, 7.94], [1.21, 9.02, 1.67], [10.86, 3.15, 7.24], [10.51, 2.44, 4.31], [2.88, 5.78, 5.83], [1.34, 10.57, 11.19], [1.95, 3.5, 7.14], [3.96, 9.29, 10.65], [2.21, 2.81, 9.73], [6.07, 6.06, 0.1], [6.45, 6.16, 6.01], [5.96, 2.43, 0.68], [8.85, 0.33, 10.62], [9.86, 5.75, 10.54], [0.33, 4.54, 5.26]], "Ta": [[2.06, 4.1, 5.35], [9.87, 1.09, 9.29], [6.23, 2.3, 2.59], [9.6, 9.43, 3.88], [2.69, 1.11, 3.28], [3.78, 1.84, 9.73], [0.72, 3.51, 8.62], [3.69, 9.46, 5.09], [5.21, 0.28, 7.4], [8.54, 9.94, 11.16], [8.02, 6.22, 11.06], [8.54, 10.0, 7.47], [7.87, 6.32, 7.26], [6.32, 3.02, 6.09], [10.0, 3.77, 5.68], [9.73, 1.44, 2.94], [0.09, 6.27, 10.81], [6.48, 10.31, 2.78], [0.19, 10.67, 1.2], [7.0, 3.31, 9.17]], "W": [[10.11, 5.97, 2.61], [1.51, 7.59, 2.71], [4.89, 10.65, 11.03], [5.5, 4.32, 0.45], [1.8, 4.31, 1.72], [0.28, 9.77, 6.18], [0.72, 9.82, 9.59], [4.59, 6.13, 6.49]]}}, "density": {"method": "The volume that VASP's r²SCAN+rVV10 gave after the learned potential's quench.", "known_error": "It was 4% from the measured density (root mean square) in 45 oxide glasses and dense films.", "g_per_cm3": 6.79}, "thermal_conductivity": {"method": "Calculated by the harmonic theory of Allen and Feldman, in r²SCAN+rVV10 without spin, by our plane-wave PAW DFT code. That relaxed the cell's atoms again at its volume, to 0.003 eV/Å, and found its force constants by perturbation theory, at 500 eV and Γ. They were interpolated to 4×4×4 wavevectors, with the long-ranged forces of the Born charges. A mode's diffusivity sums its couplings to the others by the heat flux, and we gave that sum's delta function a Gaussian's standard deviation of 1.1 meV, which is four spacings of the lower half of the modes. The modes have Bose–Einstein statistics, and the structure is frozen at every temperature. Anharmonicity, the long free paths of sound waves, any electrons' heat and a film's interfaces are left out.", "known_error": "It usually reads low, and it failed its check on films. For about 55 bulk oxide glasses at room temperature, it gave a median 0.8 of the measured value, and 0.65 to 1.1 for eight in ten. About a quarter of those were measured as diffusivities, which we multiplied by our own heat capacities. For 19 oxide and nitride films the median was 0.8 too, but that range was 0.5 to 1.6, and it predicted the changes between one laboratory's films no better than assuming none. In–Zn and In–Ga–Zn oxides read 0.45 to 0.75, and no oxide of Hf or Zr could be checked. Other temperatures are nearly unchecked, and the cold values can be much lower still, as Si₃N₄'s was at 100 K.", "cautions": ["Some of these results are doubtful; see the notes after them."], "at_300_k_w_per_m_k": 0.599, "along_x_y_and_z_at_300_k_w_per_m_k": [0.608, 0.573, 0.615], "by_temperature_w_per_m_k": {"100 K": 0.329, "150 K": 0.433, "200 K": 0.506, "250 K": 0.559, "300 K": 0.599, "400 K": 0.653, "500 K": 0.685, "600 K": 0.706}, "notes_on_the_results": {"cautions": ["In this cell, some interpolated modes away from Γ are imaginary, and are left out."]}}, "dielectric_response": {"method": "Perturbation theory in r²SCAN+rVV10 by our DFT code, on a shifted 2×2×2 mesh, with the ions' part from the harmonic modes at Γ. One soft mode can dominate that part in a cell.", "known_error": "These weren't themselves checked against measurements. In 356 oxide cells both constants were a median 2% above those of a method in VASP, whose static constant erred by about 25% against measured oxides. That one was 1.6 to 1.8 times too high for five of nine films with much La or Zr, and only 0.4 to 0.6 of the four highest measured constants, those of Nb₂O₅, SrTa₂O₆, LaLuO₃ and a bismuth borate.", "electronic_dielectric_constant": 4.05, "static_dielectric_constant": 17.5, "mean_born_charges_e": {"O": -2.39, "Ta": 6.51, "W": 5.84}}, "run_times": ["r²SCAN+rVV10 relaxation, perturbation theory with a field and Allen–Feldman sums in our DFT code (102 atoms): 720 s on 16 vCPUs (AMD EPYC)."]}